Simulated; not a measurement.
{"formula": "Nb", "space_group": "Im-3m", "property": "the elastic constants, and the bulk, shear and Young's moduli", "method": {"name": "small strains, starting from the crystal as relaxed in RPBE", "program": "our DFT code", "run_in": "RPBE", "as_run": ["Our DFT code strained the relaxed crystal, in RPBE."], "in_general": "The cell is strained slightly along each independent direction, its atoms are relaxed, and the elastic constants are read from the stresses, in the ground state's own method and magnetic order. The moduli are Hill's means for a dense polycrystal at 0 K. They say how a perfect crystal gives at first, and nothing of when it yields or breaks. Our DFT code, VASP or ABINIT gives the forces and stresses, and our own scripts fit the constants to them. Outside our DFT code they also relax the atoms, and they correct VASP's stress for its cutoff."}, "notes": ["Our DFT code strained the relaxed crystal, in RPBE."], "caution": "Some of these results are doubtful; see the notes after them.", "values": {"bulk_modulus_in_GPa": 164, "shear_modulus_in_GPa": 27, "Young's_modulus_in_GPa": 78}, "structure": {"cell": {"a": 3.328}, "sites": [["Nb", "2a", 0, 0, 0]], "relaxed_in": "RPBE", "starting_structure": "a measured one from the Crystallography Open Database"}, "notes_on_the_results": {"notes": ["Elastic constants in GPa (atoms relaxed under strains of about 2%): C₁₁ = 236, C₁₂ = 128, C₄₄ = 16.9.", "A polycrystal, by Hill's mean: bulk modulus 164 GPa, shear modulus 27.5 GPa, Young's modulus 78.0 GPa, Poisson's ratio 0.42. The crystal is so anisotropic that the mean is only a rough guide, since Reuss's and Voigt's bounds put the shear modulus between 23.3 and 31.6 GPa."]}, "run_times": {"this_calculation": ["Our DFT code, RPBE relaxation in a fixed cell for the elastic constants, 2 runs (1 atom, 28×28×28 k-mesh, 1 step): 7 to 10 s each on 4 vCPUs (AMD EPYC)."]}}